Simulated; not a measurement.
{"formula": "LaAu5Ga2Sn", "space_group": "P4/mmm", "property": "plasma frequency and Fermi velocity", "method": {"name": "r²SCAN", "program": "The DFT code and BoltzTraP2 26.3.1", "known_error": "In our tests on 28 metals, its plasma frequencies missed the measured ones by 13% in the median and were mostly too high, most of all in the magnets Fe and FeSn, at 1.7 and 2.6 times the measured."}, "notes": ["BoltzTraP2 interpolated the bands from 726 irreducible k-points. The sums over the Fermi surface are at 300 K, without spin–orbit coupling. The plasma frequency is Drude's, unscreened. All electrons are taken to have one mean free path λ, which isn't calculated. Correlations that make electrons heavier are left out."], "structure": {"cell": {"a": 4.543, "c": 8.788}, "sites": [["La", "1a", 0, 0, 0], ["Au", "1d", 0.5, 0.5, 0.5], ["Au", "4i", 0, 0.5, 0.2797], ["Ga", "2h", 0.5, 0.5, 0.1421], ["Sn", "1b", 0, 0, 0.5]], "relaxed_in": "r²SCAN", "starting_structure": "a calculated one from the Alexandria database"}, "values": {"plasma_frequency_eV": 5.28, "rms_fermi_velocity_1e5_m_per_s": 7.49, "resistivity_times_mean_free_path_1e-16_ohm_m2": 14.1, "lowest_plasma_frequency_eV": 4.73, "highest_plasma_frequency_eV": 5.54, "resistivity_times_mean_free_path_along_best_axis_1e-16_ohm_m2": 13.3, "resistivity_times_mean_free_path_along_worst_axis_1e-16_ohm_m2": 16.1}, "ground_state": {"method": "r²SCAN", "program": "dft", "energy_above_hull_meV_per_atom": 38, "magnetic_order": "none"}, "notes_on_the_results": {"notes": ["The plasma frequency is 5.54 eV in the ab plane and 4.73 along c, with a root mean square of 5.28. On their own k-mesh, these sums have 0.38 states per eV and atom at the Fermi level.", "The resistivity times λ is 13.3 × 10⁻¹⁶ Ω m² in the ab plane and 16.1 along c, with a harmonic mean of 14.1."]}, "run_times": {"this_property": ["r²SCAN single point with band energies (9 atoms, 294 k-points, bands at 54 k-points): 20 s on 4 vCPUs (AMD EPYC).", "r²SCAN single point with band energies, 6 runs (9 atoms, 294 k-points): from 10 s (bands at 126 k-points) to 23 s (bands at 320 k-points) on 16 vCPUs (AMD EPYC), summing to 1.7 min.", "BoltzTraP2, band interpolation and Boltzmann transport, 4 runs (9 atoms, 5 bands): from 5 s (54 irreducible k-points) to 10 s (726 irreducible k-points) on 4 vCPUs (AMD EPYC), summing to 29 s.", "Together these used 30 vCPU-minutes."]}}